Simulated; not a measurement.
{"formula": "BaTiO3", "space_group": "C222_1", "property": "Seebeck coefficient against doping and temperature", "of": {"carriers": "electrons"}, "method": {"name": "Boltzmann equation at a constant relaxation time, on r²SCAN's bands with spin–orbit coupling", "program": "The DFT code and BoltzTraP2 26.3.1", "known_error": "In our only tests with gaps over 1 eV in r²SCAN, on three oxides and TiCoSb, whose gaps reach 2.2 eV, it fell short of all 14 measured coefficients, typically by a third. Our checks add no k-points between the lines that a note describes, so a value can occasionally be off by several times what they show, above all where many bands cross near an edge, as in a supercell."}, "notes": ["Each mass is that of one parabolic band with as many electrons and the same conductivity or Seebeck coefficient.", "The values without an axis are for grains of all orientations side by side.", "While one sign of carrier conducts, the coefficient depends on how the relaxation time changes with energy, and not on its length. The second set of values has scattering in proportion to the density of states, which in doped crystals missed measurements by more, nearly always falling short, and sometimes had the wrong sign.", "Doping only moves the Fermi level in the static crystal's bands, which is crude at 10²¹ per cm³. Phonon drag and polarons are left out, and whether the crystal can be so doped or so heated isn't calculated.", "The remaining notes are on the crystal's structure and ground state.", "The crystal lies 6 meV per atom above another structure of this formula, a measured one (COD 9016624) in space group R3m.", "A real form can lie above another if it is made at high pressure or temperature. DFT can also misrank two forms, as r²SCAN puts rutile above anatase, and hcp Co above bcc.", "The gap in r²SCAN is typically 20 to 30% too narrow, by our tests."], "caution": "Some of these results are doubtful; see the notes after them.", "structure": {"cell": {"a": 5.764, "b": 9.914, "c": 13.987}, "sites": [["Ba", "4b", 0, 0.0009, 0.25], ["Ba", "8c", 0.0146, 0.3343, 0.0966], ["Ti", "4a", 0.0271, 0, 0], ["Ti", "8c", 0.0237, 0.3314, 0.8461], ["O", "4b", 0, 0.5208, 0.25], ["O", "8c", 0.0004, 0.1644, 0.9196], ["O", "8c", 0.2244, 0.2557, 0.7532], ["O", "8c", 0.2473, 0.0822, 0.0806], ["O", "8c", 0.2489, 0.0844, 0.4191]], "relaxed_in": "r²SCAN", "starting_structure": "a calculated one from the Materials Project"}, "values": {"net_doping_per_cm3": [1e+18, 1e+19, 1e+20, 1e+21], "seebeck_coefficient_microvolt_per_K": {"300 K": [-472, -278, -110, -52], "600 K": [-580, -383, -201, -110], "900 K": [-675, -478, -290, -160]}, "seebeck_coefficient_with_scattering_by_density_of_states_microvolt_per_K": {"300 K": [-418, -225, -62, 43], "600 K": [-506, -308, -122, 18], "900 K": [-571, -373, -181, -25]}, "seebeck_coefficient_by_axis_microvolt_per_K": {"a": {"300 K": [-470, -276, -108, -51], "600 K": [-579, -382, -201, -121], "900 K": [-684, -487, -301, -180]}, "b": {"300 K": [-474, -279, -113, -72], "600 K": [-592, -396, -217, -130], "900 K": [-695, -498, -310, -173]}, "c": {"300 K": [-471, -277, null, null], "600 K": [-560, -363, -175, null], "900 K": [null, null, null, null]}}, "conductivity_over_relaxation_time_1e18_per_ohm_m_s": {"300 K": [0.03, 0.3, 2.7, 13], "600 K": [0.024, 0.23, 2.1, 12], "900 K": [0.017, 0.17, 1.6, 11]}, "conductivity_over_relaxation_time_by_axis_1e18_per_ohm_m_s": {"a": {"300 K": [0.028, 0.28, 2.5, 11], "600 K": [0.022, 0.21, 1.9, 11], "900 K": [0.016, 0.16, 1.5, 11]}, "b": {"300 K": [0.036, 0.36, 3.3, 20], "600 K": [0.03, 0.29, 2.7, 19], "900 K": [0.023, 0.23, 2.2, 18]}, "c": {"300 K": [0.026, 0.26, 2.3, null], "600 K": [0.019, 0.19, 1.7, null], "900 K": [null, null, null, null]}}, "fermi_level_above_the_conduction_band_bottom_eV": {"300 K": [-0.08, -0.01, 0.08, 0.26], "600 K": [-0.22, -0.1, 0.04, 0.23], "900 K": [-0.41, -0.23, -0.04, 0.18]}, "conductivity_mass_in_electron_masses": {"300 K": [0.93, 0.94, 1.1, 2.2], "600 K": [1.2, 1.2, 1.3, 2.3], "900 K": [1.7, 1.7, 1.8, 2.5]}, "seebeck_mass_in_electron_masses": {"300 K": [0.85, 0.85, 0.87, 1.7], "600 K": [0.97, 0.98, 1.0, 2.0], "900 K": [1.4, 1.4, 1.5, 2.2]}, "highest_power_factor_over_relaxation_time_1e10_W_per_m_K2_s": {"300 K": null, "600 K": 15, "900 K": 29}, "doping_at_that_power_factor_per_cm3": {"300 K": null, "600 K": 1e+21, "900 K": 1e+21}, "seebeck_coefficient_at_that_power_factor_microvolt_per_K": {"300 K": null, "600 K": -110, "900 K": -160}, "with_a_coefficient_of_at_least_100_microvolt_per_K": {"highest_power_factor_over_relaxation_time_1e10_W_per_m_K2_s": {"300 K": 3.4}, "doping_at_that_power_factor_per_cm3": {"300 K": 6e+19}, "seebeck_coefficient_at_that_power_factor_microvolt_per_K": {"300 K": -141}}, "gap_of_these_bands_eV": 2.51}, "ground_state": {"method": "r²SCAN", "program": "dft", "energy_above_hull_meV_per_atom": 6, "magnetic_order": "none"}, "notes_on_the_results": {"notes": ["The bands have a gap of 2.51 eV, against a gap of 2.51 eV without spin–orbit coupling.", "The sums count the calculated bands' states within 1.2 eV of the band edges, with BoltzTraP2's limit on the Fermi function's argument (fd._FD_XMAX) set to 60. For the second set, our script finds the mean squared velocity at each energy in bins of 0.005 meV, on up to eight randomly shifted k-meshes.", "BoltzTraP2 interpolated the bands from 243 k-points that symmetry leaves distinct, and misses further points near the edges by about 2 meV. The crystal's lattice planes lie up to 14.0 Å apart, so each k-point near a band edge was put on a line of 16 across the zone, at right angles to those planes. As a check, the sums were repeated with lines of half as many, and with a Fourier series that is smoother from one line to the next, each time with other random shifts. That changes the given tables of Seebeck coefficients and conductivities by 5% or less, with a coefficient's size taken as at least 86 μV/K and at most 500. Any that it changes by over 5%, or doesn't give, is null, as is an axis's coefficient wherever its conductivity is. So is any mass or power factor that rests on one, or itself changes by over 10%, or whose best doping isn't settled.", "The highest power factor is sought among the dopings of 10¹⁷ to 10²¹ per cm³ that give the coefficient the carriers' own sign, and leave the Fermi level within 0.5 eV of the gap. At 600 and 900 K it is still rising at one of those limits."]}, "run_times": {"this_property": ["r²SCAN+SOC single point with band energies, 3 runs (30 atoms, 24 k-points): from 31 s (bands at 8 k-points) to 75 s (bands at 43 k-points) on 16 vCPUs (AMD EPYC), summing to 2.6 min.", "r²SCAN+SOC single point with band energies, 2 runs (30 atoms, 24 k-points, bands at 98 k-points): 1.8 to 1.9 min each on 16 vCPUs.", "BoltzTraP2, band interpolation and Boltzmann transport, 3 runs (30 atoms, 52 bands): from 36 s (134 irreducible k-points) to 56 s (243 irreducible k-points) on 4 vCPUs (AMD EPYC), summing to 2.3 min.", "Together these used 1.8 vCPU-hours."]}}